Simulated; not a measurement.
{"formula": "BaLaAlO4", "space_group": "P2_1/m", "property": "relaxed structure and formation energy", "method": {"name": "r²SCAN", "program": "dft", "known_error": "On oxides and halides in our tests, it missed measured formation enthalpies by 0.07 eV per atom and volumes by 1% on average. Its competing phases and elements may have used any of our builds. Put on one zero, their energies agreed within 0.13 meV per atom in nine of ten, but about one magnetic run in fifty ended in another state."}, "notes": ["A learned potential took the relaxation's first steps, and DFT finished it. No distortion of lower symmetry was looked for, except any that an order of spins or orbitals brings, so the crystal may be unstable against one.", "The hull is built from a list of measured and predicted phases of these elements, in the same method. Most of those were relaxed by a learned potential and then loosely by DFT, which in a few left the potential's cell as it was.", "A label such as O1 counts that element's sites, in the structure's order.", "The formation energy is relative to bcc Ba, double hcp La, fcc Al and O₂ molecules.", "The gap in r²SCAN is typically 20 to 30% too narrow, by our tests."], "structure": {"cell": {"a": 5.806, "b": 5.826, "c": 7.247, "beta": 108.35}, "sites": [["Ba", "2e", 0.2023, 0.25, 0.4266], ["La", "2e", 0.291, 0.25, 0.9592], ["Al", "2e", 0.7421, 0.25, 0.8152], ["O", "2e", 0.9339, 0.25, 0.6695], ["O", "2e", 0.9304, 0.25, 0.0592], ["O", "4f", 0.4603, 0.5168, 0.2199]], "relaxed_in": "r²SCAN", "before_relaxation": {"source": "a calculated one from the Alexandria database", "space_group": "P2_1/m", "cell": {"a": 5.873, "b": 5.903, "c": 7.295, "beta": 107.99}, "sites": [["Ba", "2e", 0.2048, 0.25, 0.4261], ["La", "2e", 0.2927, 0.25, 0.9584], ["Al", "2e", 0.7478, 0.25, 0.819], ["O", "2e", 0.9383, 0.25, 0.6708], ["O", "2e", 0.9392, 0.25, 0.0613], ["O", "4f", 0.455, 0.5178, 0.2148]]}}, "values": {"formation_energy_eV_per_atom": -3.316, "energy_above_hull_meV_per_atom": 96, "cohesive_energy_eV_per_atom": 6.31, "band_gap_eV": 4.52, "gap_is_direct": false, "least_direct_gap_eV": 4.59, "density_g_per_cm3": 5.24, "volume_Å3_per_atom": 16.62, "magnetic_order": "none", "dimensions_of_bonding": 3, "is_polar": false, "nearest_neighbours_Å": {"Al–O": 1.76, "La–O": 2.4, "Ba–O": 2.63}, "neighbours": {"Ba": "8 O at 2.63 to 3.04 Å", "La": "8 O (6 at 2.40 to 2.61 and 2 at 3.17 Å) and 2 Al at 3.03 and 3.11 Å [1 more O at 3.55 Å]", "Al": "4 O at 1.76 Å [AlO₄ tetrahedron, angles 101 to 116°]", "O1": "1 Al at 1.76 Å, 1 La at 2.44 Å and 3 Ba (1 at 2.69 and 2 at 3.04 Å)", "O2": "1 Al at 1.76 Å, 3 La (1 at 2.42 and 2 at 3.17 Å) and 1 Ba at 2.63 Å", "O3": "1 Al at 1.76 Å, 2 La at 2.40 and 2.61 Å and 2 Ba at 2.88 and 3.01 Å"}, "shortest_distances_of_other_pairs_Å": {"Ba–Al": 3.47, "Ba–La": 3.58, "La–La": 3.72}, "lowest_mixture_of_other_formulas": [{"formula": "Ba6La2Al4O15", "space_group": "P2/c", "share_of_atoms": 0.643, "formation_energy_eV_per_atom": -3.268, "structure_is_by_analogy": true}, {"formula": "LaAlO3", "space_group": "R-3c", "share_of_atoms": 0.238, "formation_energy_eV_per_atom": -3.617, "structure_is_from": "the Materials Project"}, {"formula": "La2O3", "space_group": "P-3m1", "share_of_atoms": 0.119, "formation_energy_eV_per_atom": -3.683, "structure_is_from": "the Materials Project"}], "energy_above_that_mixture_meV_per_atom": 84}, "notes_on_the_results": {"notes": ["Through its 8 O, Ba shares faces with 2 La, edges with 4 Ba, 2 La and 3 Al, and corners with 2 Ba, 4 La and 2 Al. Through its 8 O, La shares faces with 2 Ba, edges with 2 Ba, 4 La and 4 Al, and corners with 4 Ba and 2 La. Through its 4 O, Al shares edges with 3 Ba and 4 La, and corners with 2 Ba.", "The crystal lies 96 meV per atom above another structure of this formula, one from the Materials Project in space group P2_12_12_1. That structure has a formation energy of −3.413 eV per atom and 14.9 Å³ per atom, and is listed with 28 atoms in its primitive cell. On its own mesh of k-points, that structure's gap is 5.0 eV in r²SCAN. The Materials Project or the COD lists a sample in that space group.", "No moments survive from a start with parallel spins.", "The band gap is indirect, from Γ to the zone-boundary point k = (0.5, 0, 0). The least direct gap lies at Γ. Here k is in the reciprocal axes of the conventional cell."]}, "run_times": {"relaxation_and_ground_state": ["The learned potential PET-MAD, first guess at the structure, which DFT may not use (14 atoms): 16 s on 4 vCPUs (AMD EPYC).", "r²SCAN single point, 2 runs (14 atoms): 12 s (40 k-points, spin-polarised) and 14 s (160 k-points) on 4 vCPUs (AMD EPYC).", "r²SCAN relaxation (14 atoms, 40 k-points, 6 steps): 15 s on 4 vCPUs (AMD EPYC).", "r²SCAN single point with band energies (14 atoms, 40 k-points, bands at 114 k-points): 9 s on 16 vCPUs (AMD EPYC).", "r²SCAN single point with band energies (14 atoms, 40 k-points, bands at 37 k-points): 10 s on 4 vCPUs (AMD EPYC).", "Together these used 6.9 vCPU-minutes."]}}